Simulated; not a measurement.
{"formula": "Pd4Pt2Au3", "space_group": "C2/m", "property": "optical response and colour of a metal", "method": {"name": "r²SCAN", "program": "dft", "known_error": "In our tests on 21 metals, its reflectance near 633 nm missed the measured one by 4 percentage points in the median, but by 19 to 28 in copper, TiN and AuAl₂, and in an earlier test by 38 in VN."}, "notes": ["The spectrum is that of independent particles, without local fields or spin–orbit coupling. The free electrons' damping isn't calculated, but taken as 0.1 eV. The transitions between bands are smeared by 0.1 eV, and their lifetimes, which would smooth peaks and dips, are left out.", "A reflectance is a flat surface's at normal incidence, and the colour is that of its mirror reflection in daylight. They and ε are means over polarisations. The film is free-standing and has that mean ε, and the sunlight is AM1.5G. The sphere is far smaller than the wavelength, and a value for a range is a mean over photon energy.", "r²SCAN puts the filled d bands of Au too high, so any transitions from them begin too low, in a true metal by some tenths of an eV.", "The lowest plasmon is taken as the first energy at which ε₁ rises through zero with an ε₂ under 2, or under 5 if that zero is sharp."], "values": {"unscreened_plasma_energy_of_free_electrons_eV": 4.78, "least_unscreened_plasma_energy_over_polarisations_eV": 4.04, "polarisation_of_plasmon_and_onset": "in the direction in which the crystal conducts best", "lowest_plasmon_eV": null, "interband_onset_eV": null, "reflectance_percent": {"450 nm": 61, "550 nm": 66, "633 nm": 69, "650 nm": 70}, "permittivity_at_633_nm": {"ε1": -14, "ε2": 19}, "interband_ε2": {"0.5 eV": 115, "0.75 eV": 79, "1 eV": 49, "1.25 eV": 35, "1.5 eV": 27, "2 eV": 18, "3 eV": 11, "5 eV": 4.8}, "plasmonic_quality_−ε1/ε2_at_633_nm": 0.72, "colour_CIELAB": {"L*": 85, "a*": 1, "b*": 5, "C*": 5}, "sunlight_absorbed_by_an_opaque_piece_percent": 28, "daylight_through_a_10_nm_film_percent": 24, "width_of_hyperbolic_range_eV": 0.0, "absorption_of_a_small_sphere_in_water_um2_per_um3": {"400 to 700 nm": 17, "700 to 1350 nm": 3.3}, "mean_interband_ε2_from_800_to_2500_nm": 56}, "structure": {"cell": {"a": 11.986, "b": 3.985, "c": 6.28, "beta": 108.35}, "sites": [["Pd", "4i", 0.2237, 0, 0.3333], ["Pd", "4i", 0.4448, 0, 0.6691], ["Pt", "4i", 0.3311, 0, 0.9962], ["Au", "2a", 0, 0, 0], ["Au", "4i", 0.1121, 0, 0.6626]], "relaxed_in": "r²SCAN", "starting_structure": "a calculated one from the Alexandria database"}, "ground_state": {"method": "r²SCAN", "program": "dft", "energy_above_hull_meV_per_atom": 55, "magnetic_order": "none"}, "notes_on_the_results": {"notes": ["The free electrons' plasma energy is 4.78 eV (5.2 along b, 5.0 at 25° from a and 4.0 at 43° from c). The plasmon is given for light polarised in the direction in which the crystal conducts best. That polarisation's ε₁ first rises through zero at 6.17 eV, but with an ε₂ of 4.0 that is too damped to count as a plasmon. With such a loss a zero counts only if its width is under a fifth of its energy, and this one's width is more than that energy. That polarisation has no plasmon up to 24 eV.", "For light polarised in the direction in which the crystal conducts best, the ε₂ of the transitions between bands is already over 1 at 0.3 eV, the lowest energy that is looked at, so no onset is given.", "The absorption of a small sphere of it in water has no strong, clear peak between 0.5 and 5 eV, but rises to 95 μm² per μm³ by 5 eV. The sphere's plasmon needs ε₁ near −3.5 and a small ε₂.", "From 6.17 eV to 6.39 eV, ε₁ is negative for one polarisation and positive for another. But to count as hyperbolic it has to be larger in size than ε₂ in both, and no such range is 0.05 eV wide. Within that stretch it comes nearest at 6.28 eV, where ε is −0.10 + 4.0i at 6° from a and 0.10 + 3.9i along b."]}, "run_times": {"this_property": ["r²SCAN single point with independent-particle optics (9 atoms, 432 k-points, 158 bands, k·p interpolation between the k-points): 4.3 min on 4 vCPUs (AMD EPYC)."]}}